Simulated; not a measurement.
{"formula": "Zr6VBi2", "space_group": "P-62m", "property": "magnetocrystalline anisotropy and orbital moments", "method": {"name": "r²SCAN with spin–orbit coupling, in the projected form, by second variation, summed by tetrahedra", "program": "dft", "known_error": "On 20 ferromagnetic metals in our tests, given their measured structures and orders, it had the measured easy direction for 16 and the anisotropy constant within a factor of two for 10, but another order can reverse its sign. r²SCAN has no unique form for spins that can tilt. On 60 random magnets with small cells, in the DFT code but with smearing, older PAW data and coarser k-meshes, the spin–orbit part in its multicollinear form, which we trust less, differed from the projected form's by a median of 21%, and had the other sign for 6. In the projected form, second variation came within 10% of self-consistent runs for 56 of the 58 of those that had both."}, "notes": ["With so heavy an element, second variation can be a third off a self-consistent result.", "The anisotropy is for 0 K, and includes the dipolar energy. We haven't tested the orbital moments against measurements.", "An element's sites are numbered as they come in the structure.", "The remaining notes are on the crystal's structure and ground state.", "r²SCAN can give a metal moments that are too large, or that the real one lacks, and can choose the wrong order."], "caution": "The crystal's structure or ground state is in some doubt; see the notes after the results.", "structure": {"cell": {"a": 7.901, "c": 3.803}, "sites": [["Zr", "3f", 0.3918, 0, 0], ["Zr", "3g", 0.7601, 0, 0.5], ["V", "1a", 0, 0, 0], ["Bi", "2d", "1/3", "2/3", 0.5]], "relaxed_in": "r²SCAN", "starting_structure": "a calculated one from the Open Quantum Materials Database"}, "values": {"anisotropy_constant_MJ_per_m3": -0.14, "anisotropy_energy_meV_per_magnetic_atom": -0.18, "easy_plane_at_right_angles_to": "c", "direction_is_clear_of_the_k_point_error": true, "orbital_moments_μB": {"spins along c": {"Zr1": -0.01, "V": -0.024}, "spins along [210]": {"Zr1": -0.004, "V": -0.034}}}, "ground_state": {"method": "r²SCAN", "program": "dft", "energy_above_hull_meV_per_atom": 0, "magnetic_order": "antiferromagnetic"}, "notes_on_the_results": {"notes": ["In the calculated order, spins are opposed in all of the V–V pairs at 3.80 Å. The real crystal's pattern can be another.", "Spin–orbit coupling is added to the collinear state by second variation. In r²SCAN the spin moments within atomic spheres are Zr1 ±0.23 and ±0.02; V ±1.31 μB.", "The spins lie in the plane at right angles to c. Along c they cost 0.179 meV per magnetic atom more, so K = −0.140 MJ/m³, to within about 0.013 from the k-points and how they are summed. The order has less symmetry than the crystal, and this is for the domain whose spins are reversed by the shortest step along [110] and kept by that along b.", "In meV per magnetic atom, the energy along [210] less that along c is made of −0.167 from spin–orbit coupling in second variation with smearing, −0.012 from removing the smearing and −0.001 from the dipolar fields between the atoms (without a sample's shape). Half the change in each element's spin–orbit energy is Zr +0.000, V −0.057, Bi −0.108. That splits what two elements cause together equally between them, and would add up to the first part if second order were exact.", "Orbital moments are means over a site's atoms, projected on orthogonalised (Löwdin) atomic orbitals, in second variation, and positive where parallel to the atom's spin.", "The dipolar part is summed over the spin density of the run without spin–orbit coupling. It leaves out each atom's field on itself, taking an atom to be all the points that lie nearest to it. With touching spheres as the atoms, it would be −0.002 meV per magnetic atom, in place of −0.001.", "In its projected form, r²SCAN sees the spin density only along the direction that is being tested, so a tilt of the spins away from that direction has no exchange field.", "The finest k-mesh has 1,000 points. The directions' energies are summed on it by tetrahedra, which have no smearing but converge more slowly with the k-mesh. The density, the spin and orbital moments and the elements' shares have a Gaussian smearing of 0.1 eV. The PAW data and the cutoff, of 429 eV, are the defaults of the DFT code.", "The remaining notes are on the crystal's structure and ground state.", "In its magnetic order, a distortion strains the crystal by up to 0.8% and shifts atoms by up to 0.08 Å, which is averaged out in the structure that is given."]}, "run_times": {"this_property": ["r²SCAN single point (18 atoms, 5×5×5 k-mesh, spin-polarised): 1.7 min on 8 vCPUs (Intel Xeon).", "NumPy and SciPy, dipolar sum over the spin density: 12 s on 8 vCPUs (Intel Xeon).", "r²SCAN single point with force-theorem magnetic anisotropy, continued from the converged state (18 atoms, 5×5×5 k-mesh, 10×10×10 k-mesh for the non-self-consistent bands, spin-polarised): 17 min on 8 vCPUs (Intel Xeon).", "Together these used 2.5 vCPU-hours."]}}